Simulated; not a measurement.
{"material": "amorphous Ge₉Se₈₁S₁₀", "family": "selector and phase-change alloys", "design": {"base": "Se", "second": "Ge", "second_percent": 9, "third": "S", "third_percent": 10, "fourth": null, "fourth_percent": 0}, "nominal_atomic_percent": {"Ge": 9.0, "S": 10.0, "Se": 81.0}, "method": "One cell of this glass, which learned potentials quenched from the melt and DFT then relaxed. One cell's values scatter about the glass's. The melts were cooled under a load, which was chosen to bring six trial glasses near their measured densities. So fast a quench leaves more disorder than a real glass has, and the composition may really crystallise or unmix. VASP then calculated the cells in r²SCAN+rVV10 at one k-point, without spin. A cell counts as relaxed if no force is over 0.15 eV/Å. A learned potential proposes how the ions follow a strain or a field, and directions in which it slides are pinned. That can leave one cell's modulus a fifth too high. The moduli are Voigt's averages, an upper bound. Neighbours are counted within 0.4 Å of the sum of their covalent radii but not across four-membered rings, and their means are over the atoms. The mean bond length averages each kind of bond's median. The formation energy is from the elements' crystals and molecules, whose runs had their own cutoff and k-meshes, with no correction. The electrons' responses are plain r²SCAN's. The spectrum is of independent electrons on a finer mesh, with the empty bands raised by HSE06's shift. Tauc's line is fitted where α is 100,000 to 400,000 per cm. The index is at 1550 nm, from that spectrum alone. The index leaves out the defects' absorption, below the Tauc gap or under 0.25 eV in r²SCAN. A nearly gapless cell's index can be a fifth from the others'.", "check_against_measurements": {"summary": "Against measurements on chalcogenide films and glasses, this method's mean error, and its root-mean-square error in a change, were: density 3% low and 4% (32 cases, and 1 with no value); Young's modulus 14% low and 20% (32 cases); index 7% high and 11% (18 cases); dielectric constant κ 4% high and 24% (8 cases, and 2 with no value); Tauc gap 22% low and 29% (27 cases). Over amorphous materials of all sorts, they were 1% high and 2% for 50 bond lengths, and 1% high and 13% for 53 coordination numbers. Between like materials the Tauc gap did no better than predicting no change. There were too few cases to judge dielectric constant κ. No formation energy or thermal conductivity was compared.", "properties": {"density": {"bar": "met", "least_change_taken_as_resolved": "10%"}, "Young's modulus": {"bar": "missed, with an error in a change of 20%, against a bar of 13% and 44% for predicting no change", "least_change_taken_as_resolved": "22%"}, "refractive index": {"bar": "missed, with an error in a change of 11%, against a bar of 3.5% and 22% for predicting no change", "least_change_taken_as_resolved": "13%"}, "mean bond length": {"bar": "missed, with an error in a change of 2.7% among films, against a bar of 2% and 22% for predicting no change", "least_change_taken_as_resolved": "4%"}, "mean coordination number": {"bar": "missed, with an error in a change of 13% (15% among films), against a bar of 10% and 69% for predicting no change", "least_change_taken_as_resolved": "17%"}}, "failed": {"Tauc gap, between like materials": "an error in a change of 29%, against a bar of 9% and 24% for predicting no change"}}, "atoms_in_the_cell": {"Ge": 9, "S": 10, "Se": 81}, "density_g_per_cm3": 4.044, "youngs_modulus_gpa": 13.226, "mean_coordination": 2.18, "mean_bond_length_angstrom": 2.343, "formation_energy_ev_per_atom": 0.018, "static_dielectric_constant": 7.569, "refractive_index": 2.544, "tauc_gap_ev": 1.499, "bulk_modulus_gpa": 10.888, "shear_modulus_gpa": 5.097, "electronic_dielectric_constant": 6.416, "hse06_gap_between_levels_at_gamma_ev": 1.846, "failures": [], "structure_from_the_learned_potential": {"cubic_cell_side_angstrom": 14.515, "positions_angstrom": {"Ge": [[12.501, 14.082, 11.39], [5.233, 0.816, 8.092], [8.072, 2.439, 6.643], [14.222, 7.746, 11.977], [0.727, 14.179, 2.885], [9.989, 5.068, 7.675], [4.98, 4.322, 7.133], [2.355, 9.945, 12.539], [10.773, 9.256, 1.462]], "S": [[11.874, 4.354, 10.51], [9.087, 2.619, 13.984], [1.965, 1.313, 2.015], [10.178, 11.607, 12.018], [12.879, 13.365, 9.281], [3.569, 0.783, 6.587], [10.751, 9.161, 3.716], [6.953, 11.034, 9.46], [0.805, 8.9, 6.828], [6.1, 8.477, 4.751]], "Se": [[10.496, 9.882, 10.764], [11.649, 6.022, 9.11], [8.622, 6.298, 4.1], [7.265, 0.25, 7.012], [5.391, 6.458, 8.126], [6.479, 3.701, 5.398], [6.463, 12.855, 10.692], [13.744, 13.576, 1.154], [2.358, 11.036, 1.867], [2.001, 0.612, 8.156], [2.786, 4.793, 6.231], [12.744, 11.888, 2.506], [12.075, 7.351, 12.968], [9.546, 13.931, 4.165], [6.032, 3.42, 1.003], [7.903, 3.105, 12.171], [4.538, 13.66, 9.688], [4.448, 11.073, 6.944], [3.152, 6.978, 8.54], [0.039, 13.38, 6.261], [1.802, 9.916, 10.227], [9.917, 0.592, 13.553], [13.002, 11.596, 5.734], [5.211, 2.967, 9.072], [3.985, 4.517, 0.913], [7.974, 12.098, 4.564], [10.497, 0.83, 11.257], [12.072, 4.178, 14.13], [8.519, 7.963, 9.256], [14.425, 4.238, 13.948], [2.704, 6.003, 10.716], [1.365, 11.934, 13.415], [14.312, 6.712, 4.107], [10.562, 10.626, 8.395], [0.382, 5.822, 10.658], [4.707, 10.07, 12.933], [5.307, 7.881, 13.505], [7.55, 5.222, 0.68], [5.068, 10.053, 9.041], [8.797, 8.561, 0.343], [3.482, 0.126, 13.559], [13.367, 3.104, 2.747], [3.729, 5.504, 2.985], [10.834, 7.03, 4.307], [6.354, 1.414, 11.906], [14.329, 3.455, 7.964], [14.098, 8.862, 3.264], [12.302, 2.176, 0.883], [10.675, 11.642, 1.441], [14.001, 9.74, 10.703], [8.859, 3.274, 8.704], [14.324, 6.989, 6.518], [10.04, 2.135, 5.285], [1.378, 8.08, 13.634], [0.43, 4.669, 1.644], [9.072, 4.765, 2.346], [12.561, 2.644, 9.231], [6.107, 12.867, 3.433], [5.753, 6.658, 11.554], [8.331, 6.728, 7.224], [1.175, 13.159, 11.346], [11.24, 14.244, 8.141], [14.027, 0.558, 4.746], [8.345, 0.72, 2.568], [1.893, 12.319, 3.84], [3.836, 0.328, 1.363], [2.82, 3.642, 4.224], [1.955, 8.931, 2.712], [13.685, 10.263, 7.506], [8.083, 6.569, 11.074], [12.71, 8.051, 0.692], [11.181, 4.23, 5.793], [4.143, 9.236, 5.578], [9.45, 12.602, 8.325], [12.111, 12.281, 12.883], [7.23, 13.515, 1.445], [4.147, 2.098, 12.539], [5.768, 8.479, 2.558], [0.032, 0.508, 12.174], [7.256, 9.948, 1.508], [1.697, 2.712, 9.14]]}}, "structure_relaxed_by_dft": {"cubic_cell_side_angstrom": 14.465, "positions_angstrom": {"Ge": [[12.448, 13.978, 11.439], [5.123, 0.821, 8.037], [7.994, 2.452, 6.669], [14.178, 7.694, 11.844], [0.761, 14.177, 2.878], [9.924, 5.109, 7.677], [4.92, 4.371, 7.048], [2.382, 9.857, 12.346], [10.754, 9.3, 1.395]], "S": [[11.78, 4.311, 10.501], [9.11, 2.474, 14.111], [2.017, 1.369, 2.001], [10.138, 11.608, 12.159], [12.78, 13.294, 9.308], [3.467, 0.71, 6.503], [10.748, 9.146, 3.651], [6.849, 11.01, 9.399], [0.816, 9.052, 6.617], [6.085, 8.575, 4.721]], "Se": [[10.322, 9.839, 10.942], [11.566, 6.028, 9.159], [8.578, 6.34, 4.084], [7.216, 0.247, 7.073], [5.433, 6.471, 8.093], [6.416, 3.656, 5.339], [6.391, 12.839, 10.636], [13.896, 13.467, 1.039], [2.433, 11.104, 1.908], [1.921, 0.523, 8.095], [2.743, 4.929, 6.162], [12.759, 11.915, 2.471], [12.06, 7.253, 12.89], [9.443, 13.707, 4.448], [6.027, 3.347, 0.952], [7.987, 2.999, 12.27], [4.435, 13.672, 9.702], [4.353, 11.12, 6.954], [3.205, 7.008, 8.553], [14.218, 13.405, 6.241], [1.725, 9.874, 10.048], [10.032, 0.487, 13.701], [12.729, 11.604, 5.634], [5.077, 2.991, 8.989], [3.984, 4.479, 0.878], [7.842, 11.904, 4.554], [10.445, 0.784, 11.353], [12.046, 3.994, 14.061], [8.464, 7.966, 9.317], [14.395, 4.128, 13.755], [2.65, 5.77, 10.558], [1.397, 11.811, 13.317], [14.198, 6.729, 4.056], [10.578, 10.55, 8.59], [0.351, 5.837, 10.389], [4.757, 9.924, 12.68], [5.298, 7.764, 13.432], [7.561, 5.125, 0.673], [4.952, 10.041, 9.005], [8.789, 8.518, 0.311], [3.574, 0.029, 13.562], [13.61, 3.267, 2.758], [3.791, 5.453, 2.969], [10.837, 7.008, 4.2], [6.384, 1.4, 11.796], [14.13, 3.35, 7.821], [14.17, 8.867, 3.228], [12.384, 2.189, 1.065], [10.628, 11.703, 1.518], [13.895, 9.719, 10.616], [8.678, 3.405, 8.731], [0.012, 7.061, 6.495], [10.051, 2.064, 5.487], [1.454, 7.958, 13.441], [0.467, 4.833, 1.403], [8.995, 4.691, 2.44], [12.421, 2.588, 9.193], [6.042, 12.799, 3.431], [5.722, 6.433, 11.568], [8.384, 6.874, 7.181], [1.159, 13.085, 11.269], [11.099, 14.227, 8.296], [13.906, 0.628, 4.665], [8.467, 0.606, 2.763], [2.042, 12.411, 3.878], [3.901, 0.381, 1.409], [2.732, 3.682, 4.2], [2.085, 8.955, 2.667], [13.54, 10.268, 7.356], [8.039, 6.483, 11.083], [12.694, 8.153, 0.584], [11.091, 4.23, 5.781], [4.123, 9.31, 5.512], [9.364, 12.443, 8.335], [12.152, 12.157, 12.93], [7.301, 13.493, 1.508], [4.176, 1.997, 12.486], [5.765, 8.521, 2.519], [0.053, 0.49, 12.14], [7.213, 9.943, 1.345], [1.614, 2.677, 8.957]]}}, "run_times": ["melt and quench on a learned NEP in LAMMPS, and an anneal on PET-MAD-S 1.6, 6 runs (100 atoms): 1,220 to 1,337 s each on 4 vCPUs (AMD EPYC).", "r²SCAN+rVV10 relaxation in VASP, 6 runs (100 atoms): 725 to 4,110 s each on 16 vCPUs (AMD EPYC, Intel Xeon).", "r²SCAN response to a field in VASP, 4 runs (100 atoms): 2,512 to 3,212 s each on 16 vCPUs (AMD EPYC).", "r²SCAN+rVV10 force constants in VASP, 4 runs (100 atoms): 513 to 1,329 s each on 16 vCPUs (AMD EPYC, Intel Xeon).", "r²SCAN+rVV10 elastic constants in VASP, 6 runs (100 atoms): 918 to 1,626 s each on 16 vCPUs (AMD EPYC, Intel Xeon).", "HSE06 levels in VASP, 4 runs (100 atoms): 176 to 260 s each on 16 vCPUs (AMD EPYC, Intel Xeon).", "r²SCAN optical spectrum in VASP, 4 runs (100 atoms): 633 to 1,398 s each on 16 vCPUs (AMD EPYC, Intel Xeon)."]}